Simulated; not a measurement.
{"series": "Capture at the (+2/+1) level of P on a cation's site, in several hosts", "what_changes": "the host", "about": "These values are gathered from the members' own records, and the series may have further members that aren't given here. A pair of members is compared in the methods that have both. The methods disagree on it if two put it in opposite orders, each by more than any stated margin, and it's otherwise too close to tell if one is within that margin. Signs are counted likewise. A percentage is null where the mean size is within the margin. Agreement between methods doesn't show that they're right.", "quantities": [{"quantity": "the level above the valence band, in eV", "methods_and_checks": ["DFT, in supercells of 120 to 224 sites, with the screened hybrid HSE06, r²SCAN with 1/ε∞ of exact exchange (DD-r²SCAN), the middle-range hybrid HISS and plain r²SCAN. Each has its own band edges and its own curves, along the line between the two charges' minima. A small v is a vacancy. HSE06's levels passed their lab check, missing 55 measured ones, mostly in Si, Ge and GaN, by 0.13 eV on average (10% of the gap), while HISS's and r²SCAN's failed it. HSE06's differences within a host missed by 0.14 eV, nearly their own mean size, its only three in oxides were about 0.4 eV too shallow, and no gate oxide or silicon nitride was checked."], "members": [{"member": "P_Ga in zinc-blende GaAs", "DD-r²SCAN": 0.65, "HISS": 0.94}, {"member": "P_In in zinc-blende InP", "HSE06": 0.99, "DD-r²SCAN": 0.95, "HISS": 1.16, "r²SCAN": 0.69}, {"member": "P_Ga in zinc-blende GaP", "note": "Its own record has further notes.", "HSE06": 1.1, "DD-r²SCAN": 1.05, "HISS": 1.3, "r²SCAN": 0.76}, {"member": "P_Al in wurtzite AlN", "note": "+1 is never the stable charge.", "HSE06": 4.74, "DD-r²SCAN": 5.25, "HISS": 5.38, "r²SCAN": 4.05}, {"member": "P_Al in α-Al₂O₃", "note": "+1 is never the stable charge.", "HSE06": 5.14, "DD-r²SCAN": 6.1, "HISS": 5.82, "r²SCAN": 4.14}]}, {"quantity": "the mean of the two charges' relaxation energies, in eV", "methods_and_checks": ["DFT, in supercells of 120 to 224 sites, with the screened hybrid HSE06, r²SCAN with 1/ε∞ of exact exchange (DD-r²SCAN), the middle-range hybrid HISS and plain r²SCAN. Each has its own band edges and its own curves, along the line between the two charges' minima. A small v is a vacancy. These missed their lab check: 20 in HSE06, mostly in GaN, were too large by 0.17 eV on average (53% of their mean), as an offset and not a factor, though changes within a host were good to 28%."], "members": [{"member": "P_Ga in zinc-blende GaAs"}, {"member": "P_In in zinc-blende InP", "HISS": 0.56, "r²SCAN": 0.33}, {"member": "P_Ga in zinc-blende GaP", "note": "Its own record has further notes.", "HISS": 0.54, "r²SCAN": 0.35}, {"member": "P_Al in wurtzite AlN", "note": "+1 is never the stable charge. HSE06's, DD-r²SCAN's, HISS's and r²SCAN's rest on an extended curve.", "HSE06": 1.73, "DD-r²SCAN": 1.77, "HISS": 1.77, "r²SCAN": 1.74}, {"member": "P_Al in α-Al₂O₃", "note": "+1 is never the stable charge. HSE06's, HISS's and r²SCAN's rest on an extended curve.", "HSE06": 2.83, "DD-r²SCAN": 3.15, "HISS": 3.27, "r²SCAN": 2.67}]}, {"quantity": "the classical barrier to capturing an electron, in eV, where the level is in the gap and the curves give one under 2.5", "methods_and_checks": ["DFT, in supercells of 120 to 224 sites, with the screened hybrid HSE06, r²SCAN with 1/ε∞ of exact exchange (DD-r²SCAN), the middle-range hybrid HISS and plain r²SCAN. Each has its own band edges and its own curves, along the line between the two charges' minima. A small v is a vacancy. These missed their lab check: half of 16 in HSE06 were 0.12 to 2.3 eV where the measured activation energy is under 0.09, so a high one doesn't show that the real capture is slow."], "members": [{"member": "P_Ga in zinc-blende GaAs", "note": "HSE06's, DD-r²SCAN's, HISS's and r²SCAN's rest on an extended curve."}, {"member": "P_In in zinc-blende InP", "note": "HSE06's, DD-r²SCAN's, HISS's and r²SCAN's rest on an extended curve.", "HSE06": 0.02, "r²SCAN": 0.02}, {"member": "P_Ga in zinc-blende GaP", "note": "Its own record has further notes. HSE06's is not found, as the level stops moving."}, {"member": "P_Al in wurtzite AlN", "note": "+1 is never the stable charge. HSE06's, DD-r²SCAN's, HISS's and r²SCAN's rest on an extended curve.", "HSE06": 0.08, "DD-r²SCAN": 0.0, "HISS": 0.01, "r²SCAN": 0.09}, {"member": "P_Al in α-Al₂O₃", "note": "+1 is never the stable charge. HSE06's, DD-r²SCAN's, HISS's and r²SCAN's rest on an extended curve.", "HSE06": 0.0, "DD-r²SCAN": 0.04, "HISS": 0.01, "r²SCAN": 0.01}]}, {"quantity": "the classical barrier to capturing a hole, in eV, where the level is in the gap and the curves give one under 2.5", "methods_and_checks": ["DFT, in supercells of 120 to 224 sites, with the screened hybrid HSE06, r²SCAN with 1/ε∞ of exact exchange (DD-r²SCAN), the middle-range hybrid HISS and plain r²SCAN. Each has its own band edges and its own curves, along the line between the two charges' minima. A small v is a vacancy. These missed their lab check: half of 16 in HSE06 were 0.12 to 2.3 eV where the measured activation energy is under 0.09, so a high one doesn't show that the real capture is slow."], "members": [{"member": "P_Ga in zinc-blende GaAs", "r²SCAN": 0.09}, {"member": "P_In in zinc-blende InP", "note": "r²SCAN's rests on an extended curve.", "DD-r²SCAN": 0.08, "HISS": 0.07, "r²SCAN": 0.04}, {"member": "P_Ga in zinc-blende GaP", "note": "Its own record has further notes.", "r²SCAN": 0.06}, {"member": "P_Al in wurtzite AlN", "note": "+1 is never the stable charge."}, {"member": "P_Al in α-Al₂O₃", "note": "+1 is never the stable charge."}]}]}